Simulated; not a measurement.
{"material": "amorphous Ti₇₂Nb₂₈ oxide", "nominal_atomic_percent": {"Nb": 8.92, "O": 68.15, "Ti": 22.93}, "how_its_cells_were_made": "The learned potential PET-MAD-S 1.6 cooled 6 melts of about 100 atoms (starting temperature 3400 to 3700 K) at 74 to 82 K/ps, with its pressure corrected to DFT's, to 45% of their starting temperature, and then to 300 K in a few ps. VASP, in r²SCAN+rVV10 without spin, then relaxed each glass's atoms and volume at 0 K. Springs kept the hot anions from pairing. So fast a quench leaves more disorder than a real glass has, and the composition may really crystallise or unmix.", "cell": "Number 3 of 6. One cell's values scatter about the glass's.", "atoms_in_the_cell": {"Nb": 8, "O": 66, "Ti": 23}, "structure": {"method": "A learned potential's quench, last relaxed in r²SCAN+rVV10 by our DFT code.", "cubic_cell_side_angstrom": 10.495, "positions_angstrom": {"Nb": [[7.72, 0.62, 5.91], [3.1, 9.09, 10.46], [0.7, 3.57, 5.23], [7.07, 9.7, 3.11], [3.53, 9.99, 7.21], [6.05, 8.22, 8.69], [1.4, 3.01, 1.58], [7.8, 6.57, 1.29]], "O": [[9.38, 6.1, 2.5], [4.77, 10.01, 9.04], [2.76, 2.79, 4.93], [6.18, 0.1, 1.61], [4.49, 1.74, 10.32], [9.38, 10.21, 6.26], [1.69, 7.56, 10.29], [4.42, 5.2, 6.38], [7.06, 4.64, 6.9], [0.3, 1.7, 4.94], [3.45, 7.82, 4.68], [0.22, 1.31, 8.71], [0.41, 8.22, 5.48], [6.92, 0.91, 4.09], [1.81, 9.9, 3.67], [0.71, 1.36, 1.92], [1.86, 10.31, 6.35], [0.05, 8.29, 1.78], [8.02, 2.38, 5.62], [0.68, 3.84, 3.15], [0.82, 5.43, 8.94], [4.09, 0.93, 3.4], [3.52, 5.01, 8.86], [4.81, 4.63, 0.62], [8.5, 0.16, 1.93], [6.91, 8.77, 10.31], [3.99, 1.31, 7.22], [5.94, 2.66, 2.4], [6.15, 6.38, 8.74], [3.17, 7.8, 1.88], [6.46, 0.69, 7.23], [5.38, 8.78, 3.33], [1.95, 3.1, 10.04], [6.3, 6.72, 5.38], [8.66, 2.68, 2.93], [7.54, 8.57, 7.63], [4.84, 8.46, 7.06], [5.93, 6.79, 1.49], [9.08, 6.38, 7.27], [2.06, 5.16, 5.2], [7.74, 4.72, 1.24], [10.32, 8.63, 8.19], [8.75, 6.71, 10.18], [7.11, 1.26, 9.69], [3.74, 10.12, 1.41], [1.36, 10.01, 0.36], [1.11, 6.9, 3.53], [9.71, 4.56, 5.37], [2.32, 9.67, 8.72], [8.01, 8.11, 2.6], [2.32, 5.38, 1.35], [10.29, 3.82, 0.75], [4.19, 10.11, 5.31], [5.25, 2.95, 5.02], [5.28, 3.25, 8.62], [1.11, 3.34, 7.09], [4.04, 7.63, 9.63], [2.33, 7.15, 7.19], [9.46, 10.07, 10.39], [7.42, 4.7, 4.06], [8.75, 7.23, 5.0], [7.03, 9.28, 5.1], [9.78, 9.71, 3.69], [4.36, 5.28, 3.39], [9.28, 3.87, 8.73], [3.28, 2.81, 1.66]], "Ti": [[5.54, 4.89, 7.77], [2.44, 6.47, 8.85], [3.83, 3.56, 10.09], [0.49, 3.15, 8.76], [9.9, 7.78, 3.65], [4.09, 1.59, 5.17], [9.52, 5.64, 8.87], [5.43, 8.19, 5.22], [9.28, 8.21, 6.81], [4.76, 1.52, 1.74], [0.42, 10.09, 9.18], [0.53, 10.4, 5.08], [7.12, 2.88, 3.85], [7.63, 10.43, 0.26], [4.3, 5.96, 1.74], [7.93, 5.58, 5.55], [1.53, 6.97, 1.66], [5.55, 1.39, 8.76], [3.86, 4.42, 4.9], [1.95, 7.07, 5.34], [10.33, 10.13, 1.72], [3.51, 9.54, 3.31], [9.27, 4.22, 2.21]]}}, "density": {"method": "The volume that VASP's r²SCAN+rVV10 gave after the learned potential's quench.", "known_error": "It was 4% from the measured density (root mean square) in 45 oxide glasses and dense films.", "g_per_cm3": 4.17}, "thermal_conductivity": {"method": "Calculated by the harmonic theory of Allen and Feldman, in r²SCAN+rVV10 without spin, by our plane-wave PAW DFT code. That relaxed the cell's atoms again at its volume, to 0.003 eV/Å, and found its force constants by perturbation theory, at 500 eV and Γ. They were interpolated to 4×4×4 wavevectors, with the long-ranged forces of the Born charges. A mode's diffusivity sums its couplings to the others by the heat flux, and we gave that sum's delta function a Gaussian's standard deviation of 1.2 meV, which is four spacings of the lower half of the modes. The modes have Bose–Einstein statistics, and the structure is frozen at every temperature. Anharmonicity, the long free paths of sound waves, any electrons' heat and a film's interfaces are left out.", "known_error": "It usually reads low, and it failed its check on films. For about 55 bulk oxide glasses at room temperature, it gave a median 0.8 of the measured value, and 0.65 to 1.1 for eight in ten. About a quarter of those were measured as diffusivities, which we multiplied by our own heat capacities. For 19 oxide and nitride films the median was 0.8 too, but that range was 0.5 to 1.6, and it predicted the changes between one laboratory's films no better than assuming none. In–Zn and In–Ga–Zn oxides read 0.45 to 0.75, and no oxide of Hf or Zr could be checked. Other temperatures are nearly unchecked, and the cold values can be much lower still, as Si₃N₄'s was at 100 K.", "at_300_k_w_per_m_k": 1.08, "along_x_y_and_z_at_300_k_w_per_m_k": [1.04, 1.09, 1.12], "by_temperature_w_per_m_k": {"100 K": 0.498, "150 K": 0.72, "200 K": 0.881, "250 K": 0.997, "300 K": 1.08, "400 K": 1.19, "500 K": 1.26, "600 K": 1.29}}, "dielectric_response": {"method": "Perturbation theory in r²SCAN+rVV10 by our DFT code, on a shifted 2×2×2 mesh, with the ions' part from the harmonic modes at Γ. One soft mode can dominate that part in a cell.", "known_error": "These weren't themselves checked against measurements. In 356 oxide cells both constants were a median 2% above those of a method in VASP, whose static constant erred by about 25% against measured oxides. That one was 1.6 to 1.8 times too high for five of nine films with much La or Zr, and only 0.4 to 0.6 of the four highest measured constants, those of Nb₂O₅, SrTa₂O₆, LaLuO₃ and a bismuth borate.", "electronic_dielectric_constant": 5.38, "static_dielectric_constant": 24.9, "mean_born_charges_e": {"Nb": 6.27, "O": -2.63, "Ti": 5.36}}, "run_times": ["r²SCAN+rVV10 relaxation, perturbation theory with a field and Allen–Feldman sums in our DFT code (97 atoms): 492 s on 16 vCPUs (AMD EPYC)."]}